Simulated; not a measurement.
{"series": "CH3CH(CH3)NCHCNC(CH3)CH3*, on the clean faces of conductors", "what_changes": "the face", "about": "These values are gathered from the members' own records, and the series may have further members that aren't given here. A pair of members is compared in the methods that have both. The methods disagree on it if two put it in opposite orders, each by more than any stated margin, and it's otherwise too close to tell if one is within that margin. Signs are counted likewise. A percentage is null where the mean size is within the margin. Agreement between methods doesn't show that they're right.", "quantities": [{"quantity": "the energy of 8 CH4(g) + 2 NH3(g) → CH3CH(CH3)NCHCNC(CH3)CH3* + 12 H2(g), in eV", "methods_and_checks": ["Plane-wave PAW DFT. rev-vdW-DF2 made the structures and vibrations, from starts that learned potentials proposed, and r²SCAN+rVV10, optB88-vdW and RPBE are single points on those structures. optB88-vdW is close kin to rev-vdW-DF2, so their agreement shows little, and RPBE has no dispersion, so it binds large fragments too weakly. A star marks what is adsorbed. Each fragment is alone in its cell on a clean face, where a film that grows is crowded and rough. Energies are electronic, with no zero-point energy unless they say so. Against 9 binding energies of H, O and small molecules on Ru, Rh and Ir, derived from measurements, the mean absolute error was 0.33 eV (29% of the mean size) in rev-vdW-DF2, 0.49 (43%) in r²SCAN+rVV10, 0.33 (29%) in optB88-vdW and 0.29 (25%) in RPBE. In rev-vdW-DF2, all of them were too strong. RPBE's error is mostly that of NH₃ and two alkanes, which it binds too weakly or not at all. In rev-vdW-DF2, 7 differences between them of over 0.2 eV (0.61 on average) were 25% off, and 100% had the right sign. So rev-vdW-DF2 missed our pass mark (0.2 eV and 25%, with differences under 50% off and 85% right in sign). Trends between faces are barely tested. No measured case had a halogen, a precursor or a large ligand, or was on Mo or a compound."], "members": [{"member": "CoSi₂(110)", "rev-vdW-DF2": 6.34, "r²SCAN+rVV10": 7.12, "optB88-vdW": 6.19, "RPBE": 9.86}, {"member": "Ni(111)", "rev-vdW-DF2": 6.32, "r²SCAN+rVV10": 7.09, "optB88-vdW": 6.21, "RPBE": 9.87}, {"member": "NiSi₂(111)", "rev-vdW-DF2": 6.99, "r²SCAN+rVV10": 7.95, "optB88-vdW": 6.82, "RPBE": 10.19}], "agreement": {"margin": 0.05, "all methods but RPBE": {"on_each_member's_sign": {"agree": 3, "disagree": 0}, "on_each_pair's_order": {"agree": 2, "disagree": 0, "too_close_to_tell": 1}}, "all methods": {"on_each_member's_sign": {"agree": 3, "disagree": 0}, "on_each_pair's_order": {"agree": 2, "disagree": 0, "too_close_to_tell": 1}}, "r²SCAN+rVV10 against rev-vdW-DF2": {"on_each_member's_sign": {"agree": 3, "disagree": 0}, "on_each_pair's_order": {"agree": 2, "disagree": 0, "too_close_to_tell": 1}, "mean_difference": 0.837, "mean_absolute_difference_as_percent_of_the_mean_size": 12.8, "mean_absolute_difference_in_changes_between_members_as_percent_of_their_mean_size": 28.4}, "optB88-vdW against rev-vdW-DF2": {"on_each_member's_sign": {"agree": 3, "disagree": 0}, "on_each_pair's_order": {"agree": 2, "disagree": 0, "too_close_to_tell": 1}, "mean_difference": -0.143, "mean_absolute_difference_as_percent_of_the_mean_size": 2.2, "mean_absolute_difference_in_changes_between_members_as_percent_of_their_mean_size": 9.0}, "RPBE against rev-vdW-DF2": {"on_each_member's_sign": {"agree": 3, "disagree": 0}, "on_each_pair's_order": {"agree": 2, "disagree": 0, "too_close_to_tell": 1}, "mean_difference": 3.42, "mean_absolute_difference_as_percent_of_the_mean_size": 52.3, "mean_absolute_difference_in_changes_between_members_as_percent_of_their_mean_size": 52.2}}}]}